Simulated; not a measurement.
{"material": "Fm-3m Co₂MnGa(110) on Im-3m Fe(110)", "family": "joints between two conductors", "design": {"substrate": "Fe", "film": "Co2MnGa", "fit": 1}, "method": "One abrupt interface between two stoichiometric slabs in vacuum, at 0 K, with the film strained to the substrate. Indices are on the axes of each space group's standard setting. Each crystal was relaxed beforehand in r²SCAN+rVV10 in VASP. The learned potential PET-MAD ranked its faces and endings, and with D3 chose the arrangement, and but for magnetic metals and some other magnets set the film's thinning and inner displacements and each slab's far face, which DFT holds as they are. r²SCAN+rVV10 in our DFT code (PAW, 480 eV, dipole correction) relaxed up to 6 Å on each side of the interface, and the same atoms of each slab alone, for up to three pairs of endings. The values are those of the pair with the highest work of separation less the cost of its two cuts, which is the potential's less what the bare slabs gain in DFT.", "check_against_measurements": {"summary": "The works were compared with published values for 30 pairs. The 6 pairs of solid elements, whose values rest on estimated surface energies, were 0.27 J/m² off (root mean square), but the 24 of a metal on a carbide, nitride or boride, mostly measured as liquid drops and then raised by 28% (the median by which the solid metals' calculated surface energies exceed their liquids' measured surface tensions), were 1.3 J/m² too high on average, and their differences hardly beat predicting none (1.15 against 1.26 J/m²). The work functions of 41 faces, nearly all of elements, were 0.31 eV off, and 0.11 eV too low on average. Works between other compounds, and the distance, are unchecked. About a fifth of the library was added after this comparison: most of its magnets, ordered alloys and semimetals, every crystal of over 24 atoms, and those with Pr, Nd or a noble gas.", "properties": {"work of separation": {"bar": "missed, with an error in a change of 1.18 J/m², against a bar of 0.45 and 1.44 for predicting no change", "least_change_taken_as_resolved": "1.45 J/m²"}, "contact potential": {"bar": "missed, with an error in a change of 0.41 eV, against a bar of 0.30 and 0.82 for predicting no change", "least_change_taken_as_resolved": "0.45 eV"}}}, "warnings": ["r²SCAN often makes a magnetic metal's moments too large, as it may Co₂MnGa's.", "Only one relative direction of the two magnets' spins was tried, with their net moments parallel.", "Nothing tests how far the two crystals would react in time, or whether this interface could be grown. Other faces, endings or oxygen contents can give very different values."], "substrate": {"formula": "Fe", "space_group": "Im-3m", "lattice_lengths_A": [2.855, 2.855, 2.855], "face": "(110)", "cells_in_the_ending": 1, "outer_planes_before_relaxing": "Fe, Fe at 2.0 Å", "bare_work_function_eV": 5.02}, "film": {"formula": "Co2MnGa", "space_group": "Fm-3m", "lattice_lengths_A": [5.66, 5.66, 5.66], "face": "(110)", "cells_in_the_ending": 1, "outer_planes_before_relaxing": "Co₂MnGa, Co₂MnGa at 2.0 Å", "on_the_relaxed_bare_face": "each element's outermost atom lies at a depth of 0.0 Å for Co, 0.1 Å for Ga and 0.1 Å for Mn", "note": "The lattice lengths are the unstrained crystal's, and the bare levels the strained film's.", "bare_work_function_eV": 4.76}, "fit": "1 cell of Co₂MnGa(110) on 4 of Fe(110), with [1-10] along [1-10], in 23.1 Å² and 48 atoms; the film is strained by +0.9% and +0.9% in the plane and −1.0% along its normal", "values": {"work_of_separation_J_per_m2": 5.26, "shortest_distance_across_A": 2.38, "contact_potential_eV": -0.26}, "standard_errors": {}, "definitions": {"work_of_separation_J_per_m2": "The energy to part the interface into two relaxed slabs, with the film still strained.", "shortest_distance_across_A": "The shortest distance between an atom of the substrate and one of the film.", "contact_potential_eV": "The film's work function less the substrate's, on the bare faces that join."}, "search": ["the learned potential PET-MAD, with D3's dispersion, relaxed 32 placings, and has a work of separation of 6.43 J/m² for this one", "Co₂MnGa ends, before relaxing and in one cell of its face, in Co₂MnGa, Co₂MnGa at 2.0 Å", "the potential has no spin, and was given Cr in place of Fe, Ni in place of Co and Cr in place of Mn", "in the search, ferromagnetic Fe kept its bulk's structure throughout", "in the search, magnetic Co₂MnGa kept its bulk's structure throughout"], "other_endings": [], "bonding": "shortest distance across 2.38 Å (Co–Fe, the film's atom first); contacts within 1.17 times their covalent radii and 0.7 Å of both atoms' shortest: Co–Fe 34.7 per nm² at 2.38–2.85 Å, Mn–Fe 17.4 per nm² at 2.57–2.89 Å, Ga–Fe 17.4 per nm² at 2.58–2.86 Å", "magnetism": ["bulk Co₂MnGa is ferromagnetic, with 0.8 µB on Co and 3.0 µB on Mn and 4.4 µB for each formula unit, which came lowest from 10 collinear starts in VASP's r²SCAN before it was relaxed, by 36 meV for each magnetic atom; longer and non-collinear orders weren't tried, and the real crystal's may differ", "in our DFT code's spheres, which differ from VASP's, its magnetic atoms nearest the interface have 1.5 µB on Co and 3.1 µB on Mn, against 1.6 µB on Co and 3.5 µB on Mn at the bare face; inside the slab they have 0.9 µB on Co and 2.9 µB on Mn", "with spins started as in the bulk, the joined cell has 94.8 µB, and its parts 96.3"], "moments_of_the_structures_atoms_bohr_magnetons": [2.95, 2.77, 2.78, 2.77, 2.73, 2.78, 2.95, 2.78, 2.77, 2.78, 2.82, 2.77, 2.95, 2.77, 2.79, 2.77, 2.76, 2.78, 2.95, 2.77, 2.77, 2.79, 2.82, 2.84, 1.52, 1.52, 3.48, -0.1, 1.06, 1.06, 2.99, -0.08, 0.88, 0.88, 2.94, -0.07, 0.91, 0.91, 2.93, -0.07, 1.06, 1.06, 3.05, -0.08, 1.5, 1.5, 3.08, -0.09], "structure": {"cell_A": [[-3.297, 2.331, 0.0], [-3.297, -4.662, 0.0], [0.0, 0.0, 35.84]], "symbols": "Fe Fe Fe Fe Fe Fe Fe Fe Fe Fe Fe Fe Fe Fe Fe Fe Fe Fe Fe Fe Fe Fe Fe Fe Co Co Mn Ga Co Co Mn Ga Co Co Mn Ga Co Co Mn Ga Co Co Mn Ga Co Co Mn Ga", "substrate_atoms": 24, "positions_from_the_learned_potential_A": [[-3.3, -1.17, 6.92], [-4.12, -2.33, 8.94], [-3.3, -1.17, 10.96], [-4.12, -2.33, 12.98], [-3.3, -1.17, 15.0], [-4.12, -2.33, 17.02], [-0.82, -1.17, 6.92], [-1.65, -2.33, 8.94], [-0.82, -1.17, 10.96], [-1.65, -2.33, 12.98], [-0.82, -1.17, 15.0], [-1.65, -2.33, 17.02], [-1.65, 1.17, 6.92], [-2.47, 0.0, 8.94], [-4.94, -3.5, 10.96], [-2.47, 0.0, 12.98], [-4.94, -3.5, 15.0], [-2.47, 0.0, 17.02], [-2.47, -3.5, 6.92], [0.0, 0.0, 8.94], [-2.47, -3.5, 10.96], [0.0, 0.0, 12.98], [-2.47, -3.5, 15.0], [0.0, 0.0, 17.02], [-2.47, 0.0, 28.92], [-4.12, -2.33, 28.92], [-4.94, 0.0, 28.92], [-6.59, -2.33, 28.92], [-5.76, -1.16, 26.93], [-4.12, 1.17, 26.93], [-4.94, -3.5, 26.93], [-3.29, -1.16, 26.93], [-2.47, 0.0, 24.95], [-4.12, -2.33, 24.95], [-4.94, 0.0, 24.95], [-6.59, -2.33, 24.95], [-5.76, -1.16, 22.97], [-4.12, 1.17, 22.97], [-4.94, -3.5, 22.97], [-3.29, -1.16, 22.97], [-2.47, 0.0, 20.99], [-4.12, -2.33, 20.99], [-4.94, 0.0, 20.99], [-6.59, -2.33, 20.99], [-5.76, -1.16, 19.01], [-4.12, 1.17, 19.01], [-4.94, -3.5, 19.01], [-3.29, -1.16, 19.01]], "relaxed_positions_A": [[-3.3, -1.17, 6.92], [-4.12, -2.33, 8.94], [-3.3, -1.17, 10.96], [-4.12, -2.33, 12.98], [-3.3, -1.17, 14.99], [-4.12, -2.33, 16.96], [-0.82, -1.17, 6.92], [-1.65, -2.33, 8.94], [-0.82, -1.17, 10.96], [-1.65, -2.33, 12.97], [-0.83, -1.17, 15.0], [-1.65, -2.33, 17.08], [-1.65, 1.17, 6.92], [-2.47, 0.0, 8.94], [-4.94, -3.5, 10.96], [-2.47, -0.0, 12.98], [-4.94, -3.5, 14.97], [-2.47, 0.0, 16.96], [-2.47, -3.5, 6.92], [0.0, 0.0, 8.94], [-2.47, -3.5, 10.96], [0.0, 0.0, 12.98], [-2.47, -3.49, 15.0], [0.0, -0.0, 17.04], [-2.47, -0.0, 29.01], [-4.12, -2.33, 29.01], [-4.94, -0.0, 29.01], [-6.59, -2.33, 29.01], [-5.77, -1.17, 27.03], [-4.12, 1.16, 27.03], [-4.94, -3.5, 27.03], [-3.29, -1.17, 27.03], [-2.47, -0.0, 25.05], [-4.12, -2.33, 25.05], [-4.94, -0.0, 25.05], [-6.59, -2.33, 25.05], [-5.77, -1.17, 23.06], [-4.11, 1.17, 23.06], [-4.94, -3.5, 23.06], [-3.29, -1.17, 23.06], [-2.47, -0.0, 21.07], [-4.12, -2.33, 21.07], [-4.94, -0.0, 21.06], [-6.59, -2.33, 21.05], [-5.78, -1.18, 18.98], [-4.11, 1.18, 18.98], [-4.94, -3.5, 19.11], [-3.29, -1.17, 19.11]], "largest_force_eV_per_A": 0.029}, "run_times": ["structure search with the learned potential PET-MAD and D3 (48 atoms): 44 s on 16 vCPUs (AMD EPYC).", "r²SCAN+rVV10 relaxation of a slab in our DFT code, 3 runs (24 to 48 atoms): 45 to 715 s each on 16 vCPUs (AMD EPYC, Intel Xeon).", "r²SCAN+rVV10 single point of a slab in our DFT code, 3 runs (24 to 48 atoms): 45 to 363 s each on 16 vCPUs (AMD EPYC, Intel Xeon)."]}